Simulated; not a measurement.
{"formula": "YAgTe2", "space_group": "P-42_1m", "property": "point defect", "of": {"defect": "Fe on Y's site"}, "method": {"name": "HSE06 supercell at one k-point, with the atoms held where r²SCAN+rVV10 left them after a search in PBEsol, and corrected for its size", "program": "VASP 6.6.1, with our DFT code for the band gap and the permittivities, and pydefect 0.10.1 for the correction", "known_error": "Twelve levels of V to Ni in five semiconductors, none an oxide or halide, lay 0.2 eV too near the valence band on average and up to 0.75."}, "notes": ["Charges from +3 to −3 were calculated, in a supercell of 48 atoms whose images lie 10.1 Å apart. There, at one mean-value k-point, away from Γ, VASP relaxed 38 defect structures with PBEsol, and then, with r²SCAN+rVV10, the best at each charge that the defect held. A relaxation stops, often at its first step in the second functional, once it is predicted to gain under 4 meV more in the first or 8 meV in the second, and that gain is counted. One that runs out of steps may have up to 50 meV left. The size correction (after Kumagai and Oba) uses a static permittivity of 16.3 to 17.8 by axis.", "Where Fe has a partly filled d or f shell, its levels are less sure, since its structures and spins come from semilocal functionals, and a hybrid too can misplace such a shell.", "Only the nearest neighbours are listed, so longer bonds may be left out.", "The remaining notes are on the crystal's structure and ground state.", "r²SCAN+rVV10 puts Cu's and Ag's filled d levels too high, so such a compound's gap is typically 0.6 to 1.1 eV too narrow, and can close."], "caution": "Some of these results are doubtful; see the notes after them.", "structure": {"cell": {"a": 7.114, "c": 4.633}, "sites": [["Ag", "2a", 0, 0, 0], ["Y", "2c", 0, 0.5, 0.2001], ["Te", "4e", 0.2026, 0.7026, 0.7129]], "relaxed_in": "r²SCAN+rVV10", "starting_structure": "a calculated one from the Materials Project"}, "values": {"host_band_gap_eV": 1.45, "stable_charges": [0, -1], "further_charges_may_be_stable": true, "transition_levels": [{"charges": "0/-1", "above_valence_band_eV": null, "below_conduction_band_eV": null}]}, "ground_state": {"method": "r²SCAN+rVV10", "program": "our DFT code", "energy_above_hull_meV_per_atom": 2, "magnetic_order": "none"}, "notes_on_the_results": {"notes": ["VASP then ran HSE06 on six of the defect's structures and on the perfect cell, with the atoms held. Those are the states that were stable in r²SCAN or might become so, with any other spin that lay lowest in PBEsol but that neither of the two could hold, and the hybrid hasn't tested any other charge. The valence-band top is the perfect cell's highest level, moved by r²SCAN's step from its k-point to the true top, and the gap of 1.4 eV is HSE06's by our DFT code. These values leave out spin–orbit coupling, which narrows the ground state's gap by 0.03 eV.", "As the Fermi level rises through the gap, the defect's charge goes from 0 to −1. (0/−1) isn't settled: at a charge of 0, a further hole may well be held like the one before it, but this method can't show by how much. It isn't known whether the defect can turn positive.", "Counting from the valence-band top, the study from r²SCAN+rVV10's energies, in the same gap, has (0/−1) at 0.25 eV; (−1/−2) at 1.30 eV.", "At a charge of −1, with four unpaired electrons and 95% of the atoms' spin on one Fe, it has 6 Te at 2.89 to 2.99 Å and 4 Ag at 3.72 to 3.85 Å, where Y had 6 Te at 3.02 to 3.13 Å and 4 Ag at 3.68 Å.", "In HSE06 some of the charge is in a band at a charge of +3, +1 and −3, so those are left out.", "These further numbers aren't settled. By HSE06's own states, at +3, +1, 0, −1, −2 and −3, (0/−1) lies 0.21 eV inside the valence band.", "The remaining notes are on the crystal's structure and ground state.", "Only estimates put some other structures of this formula higher, so one may still be lower. They rest on stored DFT results in our DFT code's r²SCAN, shifted by a fit to the scale of our DFT code's r²SCAN+rVV10. Only the shift depends on structures that a learned potential relaxed."]}, "run_times": {"this_property": ["Our DFT code, r²SCAN single point, 2 runs (8 atoms): 10 s (48 k-points) and 25 s (160 k-points) on 4 vCPUs.", "Our DFT code, r²SCAN single point with band energies, 5 runs (8 atoms): from 9 s (48 k-points, bands at 6 k-points) to 16 s (48 k-points, bands at 46 k-points) on 4 vCPUs, summing to 64 s.", "Our DFT code, HSE06 single point with band energies (8 atoms, 64 k-points, bands at 2 k-points): 65 s on 16 vCPUs (AMD EPYC).", "Our DFT code, r²SCAN DFPT Γ-point phonons, permittivity and Born charges with their ground state (8 atoms, 90 k-points, further k-points of its own for the field's response): 65 s on 16 vCPUs (AMD EPYC).", "pydefect, finite-size charge corrections, 48 runs: 2 to 3 s each on 4 vCPUs, summing to 1.8 min.", "Its runs, timed or not, include those on the perfect crystal, and the semilocal search for the defect's structures."]}}